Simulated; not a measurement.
{"formula": "RbAg2ICl6", "space_group": "P1", "property": "orbital make-up of the electronic states", "method": {"name": "r²SCAN+rVV10, with Löwdin's projections of the states", "program": "our DFT code", "known_error": "In our tests on 61 crystals, our DFT code and VASP agreed within 0.05 eV on a centre and 1 point on a share nine times in ten, but another choice of orbitals often changes a share by 10 to 60% of itself, and typically moves a centre by 0.1 eV, or by 0.3 for an early metal's d and 0.7 for a metal's p."}, "notes": ["Our DFT code projects the states on free atoms' orbitals, made orthogonal by Löwdin's method, and our own script averages over energy, so counts and shares are approximate.", "A shell's centre is the mean energy of the middle 80% of its filled states, over all its element's atoms, and its marks are the means around their 10% and 90% points. Its count includes its share of the bonds, so a formally empty shell has one too.", "Energies are from the valence-band top, and states are counted down to −12 eV, or −17 for Rb 4p, I 5p and Cl 3p. A shell may have gaps between its marks, so its centre is a mean and needn't be a level. Weight in a distant band can pull a mark far out, and the centre too.", "The shares of the highest filled and the lowest empty state are means over any states that are degenerate with them. Those within 0.3 eV can differ, since a flatter band nearby can outweigh that state.", "The rest of the states lies in shells that aren't named, such as most elements' outer s, or in no orbital, as between the atoms. Most metals' empty p shells aren't projected on, so their neighbours' counts and shares take in part of that weight.", "These states are calculated without spin–orbit coupling, which would split I 5p and Rb 4p.", "The remaining notes are on the crystal's structure and ground state.", "The gap of a halide in r²SCAN+rVV10 is typically 25 to 35% too narrow, by our tests."], "caution": "The crystal's structure or ground state is in some doubt; see the notes after the results.", "values": {"filled_shells": {"Rb 4p": {"electrons_per_atom": 6.0, "centre_eV": -9.68, "lower_mark_eV": -9.7, "upper_mark_eV": -9.6}, "Ag 4d": {"electrons_per_atom": 9.9, "centre_eV": -2.13, "lower_mark_eV": -3.6, "upper_mark_eV": -0.7}, "I 5p": {"electrons_per_atom": 4.0, "centre_eV": null, "lower_mark_eV": null, "upper_mark_eV": -1.1}, "Cl 3p": {"electrons_per_atom": 5.5, "centre_eV": -2.61, "lower_mark_eV": -4.8, "upper_mark_eV": -0.8}}, "shares_within_0.3_eV_of_the_valence_band_top_percent": {"Cl 3p": 52, "Ag 4d": 44, "I 5p": 1, "the rest": 3}, "shares_within_0.3_eV_of_the_conduction_band_bottom_percent": {"I 5p": 44, "Cl 3p": 43, "Ag 4d": 3, "the rest": 9}, "shares_of_the_highest_filled_state_percent": {"Cl 3p": 54, "Ag 4d": 44, "the rest": 2}, "shares_of_the_lowest_empty_state_percent": {"I 5p": 46, "Cl 3p": 42, "Ag 4d": 3, "the rest": 9}}, "structure": {"cell": {"a": 5.783, "b": 6.624, "c": 8.036, "alpha": 104.19, "beta": 75.92, "gamma": 80.2}, "sites": [["Rb", "1a", 0, 0, 0], ["Ag", "1a", 0.5871, 0.5303, -0.1798], ["Ag", "1a", 0.4921, 0.1162, 0.6005], ["I", "1a", 0.2163, 0.4413, 0.314], ["Cl", "1a", 0.1574, 0.4546, 0.8247], ["Cl", "1a", -0.0234, 0.8022, 0.3552], ["Cl", "1a", 0.5778, 0.9224, 0.8153], ["Cl", "1a", 0.4473, 0.0587, 0.2882], ["Cl", "1a", 0.8261, 0.3521, 0.4802], ["Cl", "1a", 0.6139, 0.496, 0.1284]], "relaxed_in": "r²SCAN+rVV10", "starting_structure": "a calculated one from the Alexandria database"}, "ground_state": {"method": "r²SCAN+rVV10", "program": "our DFT code", "energy_above_hull_meV_per_atom": 82, "magnetic_order": "none"}, "notes_on_the_results": {"notes": ["Part of I 5p lies far down, among the s bands, which pull its lower mark down to −9.3 eV, and can pull its centre too, which comes out at −4.38 eV, so neither is given as a value.", "The highest energy at which Rb 4p holds most of the states is −9.56 eV, and the next band begins 3.30 eV above that.", "The remaining notes are on the crystal's structure and ground state.", "The crystal's relaxation moved far from the starting structure."]}, "run_times": {"this_property": ["Our DFT code, r²SCAN+rVV10 single point with density of states (10 atoms, 80 k-points, 720-point k-mesh for the density of states): 90 s on 16 vCPUs (Intel Xeon)."]}}